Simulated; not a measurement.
{"formula": "Mn3Co", "space_group": "Immm", "property": "orbital make-up of the electronic states", "method": {"name": "r²SCAN, with Löwdin's projections of the states", "program": "our DFT code", "known_error": "In our tests on 61 crystals, our DFT code and VASP agreed within 0.05 eV on a centre and 1 point on a share nine times in ten, but another choice of orbitals often changes a share by 10 to 60% of itself, and typically moves a centre by 0.1 eV, or by 0.3 for an early metal's d and 0.7 for a metal's p."}, "notes": ["Our DFT code projects the states on free atoms' orbitals, made orthogonal by Löwdin's method, and our own script averages over energy, so counts and shares are approximate.", "A shell's centre is the mean energy of the middle 80% of its filled states, over all its element's atoms, and its marks are the means around their 10% and 90% points. Its count includes its share of the bonds, so a formally empty shell has one too.", "Energies are from the Fermi level, and states are counted down to −12 eV. A shell may have gaps between its marks, so its centre is a mean and needn't be a level. Weight in a distant band can pull a mark far out, and the centre too.", "Densities of states are of both spins, and are converged to about 5%, except beside narrow peaks and in dips. Those at the Fermi level are averaged over about 0.1 eV, so beside a steep edge they take in its tail.", "The rest of the states lies in shells that aren't named, such as most elements' outer s, or in no orbital, as between the atoms. Most metals' empty p shells aren't projected on, so their neighbours' counts and shares take in part of that weight.", "The remaining notes are on the crystal's structure and ground state.", "r²SCAN puts the magnetic metals Cr, Fe and Co too low in energy beside many of their compounds, so one that has been made can seem unstable, most of all where that element is among its competing phases.", "r²SCAN can give a metal moments that are too large, or that the real one lacks, and can choose the wrong order.", "r²SCAN's large moments on Mn made several metals' volumes over 5% too large in our tests."], "caution": "The crystal's structure or ground state is in some doubt; see the notes after the results.", "structure": {"cell": {"a": 3.097, "b": 4.117, "c": 8.114}, "sites": [["Mn", "2a", 0, 0, 0], ["Mn", "4j", 0.5, 0, 0.2535], ["Co", "2c", 0.5, 0.5, 0]], "relaxed_in": "r²SCAN", "starting_structure": "a calculated one from the Alexandria database"}, "values": {"filled_shells": {"Mn 3d": {"electrons_per_atom": 5.6, "centre_eV": -3.3, "lower_mark_eV": -4.8, "upper_mark_eV": -1.4}, "Co 3d": {"electrons_per_atom": 7.8, "centre_eV": -2.33, "lower_mark_eV": -4.3, "upper_mark_eV": -1.2}}, "states_at_the_fermi_level_per_eV_per_atom": 0.49, "mean_states_per_eV_per_atom_in_ranges_from_the_fermi_level": {"−1.5 to 0 eV": 0.7, "−0.3 to 0 eV": 0.42, "0 to 0.3 eV": 0.56, "0 to 1.5 eV": 1.03}, "shares_at_the_fermi_level_percent": {"Mn 3d": 57, "Co 3d": 10, "the rest": 33}, "states_at_the_fermi_level_per_eV_per_atom_of_its_element": {"Mn 3d": 0.37, "Co 3d": 0.19}}, "ground_state": {"method": "r²SCAN", "program": "our DFT code", "energy_above_hull_meV_per_atom": 46, "magnetic_order": "antiferromagnetic"}, "notes_on_the_results": {"notes": ["Within 1.5 eV of the Fermi level the density of states, per eV and atom and averaged over about 0.1 eV, is highest (1.86) at the lower end of that range. Within 1.5 eV of the Fermi level it is lowest (0.36) at −0.55 eV.", "The remaining notes are on the crystal's structure and ground state.", "The crystal's relaxation moved far from the starting structure.", "The crystal's relaxation began in space group Imm2 with 4 atoms in the primitive cell, and ended within 0.03 Å of the higher symmetry of space group Immm."]}, "run_times": {"this_property": ["Our DFT code, r²SCAN single point with density of states (8 atoms, 495 k-points, 2,688-point k-mesh for the density of states, spin-polarised): 25 s on 16 vCPUs (AMD EPYC)."]}}